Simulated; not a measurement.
{"property": "binding of a point defect to a dislocation", "host": "SiC", "host_structure": "zinc-blende", "dislocation": "30° Shockley partial", "burgers_vector": "1/6⟨112⟩, 1.78 Å long", "line": "⟨110⟩", "glide_plane": "{111}", "core": "Si core", "form": "glide set, with its core atoms paired along the line", "defect": "Be in place of Si", "series": ["Substitutes for Si, and its vacancy, at the 30° Shockley partial (Si core) in 3C-SiC, by defect", "Be in place of Si at the dislocations of 3C-SiC, by dislocation"], "definition": "The defect's energy in the perfect crystal less that at its best place found at the core, each over the same cell without it, so that a positive value means attraction. The defect is defined by the atoms added and removed, and may take any shape. The main value has the Fermi level at the middle of each method's own gap, and on each side the charge that HSE06 makes stable there, among those found. The cores' own bands keep their filling.", "cell": "A periodic cell of 576 atoms, 12.3 Å long along the line, has two straight dislocations of opposite sign, joined by a ribbon of intrinsic stacking fault. Each lies 15 Å from the nearest other, and the cell was strained to cancel its mean stress, except along the line. The two cores are chemically unlike. One dislocation takes the defect.", "method": "Plane-wave PAW DFT in our DFT code, at 0 K, with no vibrations or spin–orbit coupling. Every run has a cutoff of 330 eV (the middle of its fade, and below the program's default for many elements) and Gaussian smearing of 0.01 eV. r²SCAN relaxed the structures, at its own lattice. The values in HSE06 and a dielectric-dependent r²SCAN hybrid (15.3% exact exchange, which is 1/ε∞ in r²SCAN) are single points on those. Each supercell's energy follows our DFT code's search for lower electronic states, magnetic ones included. The reference is a perfect supercell of 576 atoms with the same length along the line. Forces are under 0.02 eV/Å, at the k-point (¼, ¼, ¼). Charged cells have Kumagai and Oba's correction, with r²SCAN's static permittivity (a mean of 9.8), and the two cells are aligned by the potential at the atoms farthest from the cores. A charge counts only where our own test finds its carriers bound to the defect, and not spread through the cell or along a core. A carrier that only a hybrid's own relaxation would trap is missed.", "search": "At the core the learned potential PET-MAD made 62 relaxations, from unlike sites and from random leaps. At each charge of the main search another learned potential relaxed 39 starts. DFT relaxed 19 structures: the lowest of those and some sites picked for their strain or bonding, and at other charges its own lowest and some with a bond opened. The perfect crystal was searched likewise, with 5 in DFT.", "known_errors": "This kind of calculation missed its small check against measurements. In Si, r²SCAN binds neutral O 44% and neutral B 90% more strongly than measured, and neutral Au 53% more weakly, though measurements average over sites. A weaker check of sites, mostly against images of nitride alloys, passed with 9 of 10: in eight cases in GaN, AlN and diamond (four from one experiment) r²SCAN puts the solute on the observed side of the core, as its size alone would, and in GaN it picks the dislocation that gathers more Al, but not the one that gathers more Mg. Binding energies in other hosts, and the charge levels, are unchecked. In 15 repeats, a cell with 1.8 times the atoms changed r²SCAN's binding by 0.025 eV (3%) on average, and by up to 0.08 eV (20%) for a charged dopant in GaAs. In 5, a longer line changed it by 0.016 eV (1%) on average. In 29 random cases, two searches from different seeds, one twice as wide and neither with exchanges of atoms, gave main values within 0.05 eV in 25. For a vacancy and an interstitial in SiC they differed by 0.6 and 0.7 eV (19 and 66%). In 6 cases the energy at some charge differed by over 0.1 eV, so the other charges and the levels are less sure. On 67 bindings in 14 semiconductors, r²SCAN in VASP differed by 0.024 eV (2%) on average, and at most by 0.18 eV (43%), for Cu in InP. That leaves out five in which VASP ended in another spin state, and those in which it gave no value. In 58 tests of r²SCAN, PBEsol and RPBE on small cells, these settings gave forces within 0.5% of those at 600 eV with the default cores.", "charge": {"at_the_core": 0, "in_the_perfect_crystal": -1}, "binding_energy_eV": {"r²SCAN": 2.93, "HSE06": 3.16, "dielectric-dependent r²SCAN hybrid": 3.08}, "agreement": "All find attraction. They span 0.23 eV, or 8% of their mean size.", "by_charge": {"+2": {"r²SCAN at the core": "3 C at 1.75–1.78 Å, 0.0 μB, but not stable while the clean core is neutral, so the core itself may hold these carriers", "r²SCAN in the perfect crystal": "not calculated"}, "+1": {"r²SCAN at the core": "3 C at 1.76–1.79 Å, 1.0 μB, but not stable while the clean core is neutral, so the core itself may hold these carriers", "r²SCAN in the perfect crystal": "not calculated"}, "0": {"r²SCAN at the core": "3 C at 1.76–1.79 Å, 0.0 μB", "r²SCAN in the perfect crystal": "3 C at 1.82 Å, 0.0 μB", "binding_eV": {"r²SCAN": 3.62, "HSE06": 4.03}}, "−1": {"r²SCAN at the core": "3 C at 1.77–1.81 Å, 1.0 μB, and metastable, as freeing carriers to a band gains 0.25 eV", "r²SCAN in the perfect crystal": "4 C at 1.83–2.27 Å, 1.0 μB"}, "−2": {"r²SCAN at the core": "4 C at 1.84–2.06 Å, 0.0 μB, but not stable while the clean core is neutral, so the core itself may hold these carriers", "r²SCAN in the perfect crystal": "4 C at 1.90 Å, 0.0 μB"}}, "charge_levels": {"about": "Transitions between the charges that count, in eV above the perfect crystal's valence edge, so with no shallow, hydrogen-like ones. HSE06 has only the charges that r²SCAN makes stable, or nearly so, in or near its gap, at the core or in the crystal. The core's are given only within the window in which the clean core stays neutral, as judged by the clean array's bands and by opening a bond to trap two carriers.", "r²SCAN": {"crystal's_gap": 1.72, "in_the_perfect_crystal": {"0/−1": 0.18, "−1/−2": 0.92}, "window": [0.49, 1.72], "at_the_core": "none found", "binding_eV_with_the_Fermi_level_at_the_window's_ends": [3.3, 1.28]}, "HSE06": {"crystal's_gap": 2.23, "in_the_perfect_crystal": {"0/−1": 0.25, "−1/−2": 1.24}, "window": [0.77, 2.23], "at_the_core": "none found", "binding_eV_with_the_Fermi_level_at_the_window's_ends": [3.51, 1.05]}}, "by_place": {"about": "r²SCAN's binding at each unlike place that it relaxed, with the charge 0 there and in the perfect crystal. It leaves out 1 where the defect didn't hold that charge or the other dislocation changed, which may be lower.", "columns": ["x from the core's middle (Å)", "y", "the clean site's volume (% over the crystal's)", "nearest atoms", "binding (eV)"], "rows": [[0.1, 0.6, 11.1, "3 C at 1.76–1.79 Å", 3.62], [0.1, 0.6, 11.9, "3 C at 1.76–1.79 Å", 3.61], [-0.8, 3.0, -4.6, "4 C at 1.83–1.97 Å", 1.85]]}, "structures_in_r²SCAN": {"about": "Of the main states. Atoms are given in Å from the guest, with z along the line, and at the core y normal to {111}. The crystal's nearest neighbours are 1.89 Å apart. A Löwdin charge depends on its basis, and suits only a comparison of the two places.", "clean_core": {"period_ang": 6.16, "in_6.16_ang_of_line": {"rings_of_3_4_5_or_7_atoms": {"5": 3}, "atoms_without_their_four_usual_neighbours": {"Si bonded to 3 C and 1 Si": 2}}, "shortest_and_longest_bonds_ang": {"Si–C": [1.84, 2.0], "Si–Si": [2.37, 2.37]}, "least_and_greatest_bond_angle_deg": [91, 124]}, "at_the_core": {"ang_from_the_core's_middle": 0.6, "side": "the extra half-plane's (compressed)", "clean_site's_Voronoi_volume_percent_over_the_crystal's": 11.1, "clean_site's_neighbours": {"C": 3, "Si": 1}, "electron's_potential_energy_at_the_clean_site_over_the_far_atoms'_eV": 0.42, "nearest_atoms": "3 C at 1.76–1.79 Å", "ang_off_its_site": 0.4, "host_atoms_that_moved_over_0.3_bonds": 0, "Lowdin_charge_e": 1.49, "moment_added_to_the_cell_muB": 0.0, "atoms": ["Be 0.00 0.00 0.00", "C 0.03 1.76 -0.01", "C -1.54 -0.81 0.32", "C 1.54 -0.81 -0.42", "Si 2.44 -0.19 1.17", "Si -2.45 -0.19 -1.21", "Si -0.85 2.36 -1.48", "Si -0.85 2.35 1.52", "Si 1.76 2.35 -0.14", "Si -1.38 -2.65 0.54", "Si -2.49 -0.20 1.77", "Si 0.05 -0.03 -3.07", "Si 1.40 -2.68 -0.65", "Si 2.52 -0.19 -1.85", "C 1.54 -0.82 2.73", "C -1.53 -0.82 -2.75", "C -2.58 1.69 -1.39", "Si -0.03 -0.01 3.39"]}, "in_the_perfect_crystal": {"nearest_atoms": "4 C at 1.83–2.27 Å", "ang_off_its_site": 0.23, "host_atoms_that_moved_over_0.3_bonds": 0, "Lowdin_charge_e": 1.49, "moment_added_to_the_cell_muB": 1.0, "guest's_Hirshfeld_moment_muB": 0.05, "charge_correction_eV": 0.09, "atoms": ["Be 0.00 0.00 0.00", "C 0.11 1.81 0.19", "C -1.67 -0.71 0.19", "C 1.00 -0.71 -1.35", "C 1.07 -0.76 1.85", "Si -2.54 -0.09 -1.33", "Si -0.77 2.42 -1.33", "Si 0.12 -0.08 -2.86", "Si -2.54 -0.08 1.70", "Si 1.85 2.42 0.18", "Si -1.66 -2.55 0.18", "Si -0.77 2.42 1.70", "Si 0.99 -2.56 -1.35", "Si 2.74 -0.08 -1.35", "Si 2.78 -0.06 1.71", "Si 0.99 -2.60 1.71", "Si 0.09 -0.06 3.27"]}}, "run_times": ["r²SCAN relaxation of the host alone in the dipole's cell, with a search for lower electronic states, in our DFT code (576 atoms): 290 s on 16 vCPUs (AMD EPYC).", "a search of a defect's sites and shapes, with the learned potential PET-MAD, 2 runs (576 atoms): 193 to 329 s each on 16 vCPUs (AMD EPYC).", "r²SCAN relaxation of the defect in the dipole's cell, with a search for lower electronic states, in our DFT code, 19 runs (576 atoms): 19 to 75 s each on one H100.", "relaxations with a learned potential, and not DFT, 9 runs (576 atoms): 5 to 12 s each on one shared H100.", "r²SCAN relaxation of the host after the guest has left, in the dipole's cell, with a search for lower electronic states, in our DFT code, 2 runs (576 atoms): 18 to 19 s each on one H100.", "HSE06 single point of the defect in the dipole's cell, with a search for lower electronic states, in our DFT code, 4 runs (576 atoms): 29 to 32 s each on one H100.", "HSE06 single point of the host alone in the dipole's cell, with a search for lower electronic states, in our DFT code (576 atoms): 27 s on one H200.", "r²SCAN relaxation of carriers that the clean core traps, in the dipole's cell, with a search for lower electronic states, in our DFT code, 2 runs (576 atoms): 298 to 303 s each on 16 vCPUs (AMD EPYC).", "HSE06 single point of carriers that the clean core traps, in the dipole's cell, with a search for lower electronic states, in our DFT code (576 atoms): 28 s on one H200.", "dielectric-dependent r²SCAN hybrid single point of the defect in the dipole's cell, with a search for lower electronic states, in our DFT code (576 atoms): 40 s on one H100.", "dielectric-dependent r²SCAN hybrid single point of the host alone in the dipole's cell, with a search for lower electronic states, in our DFT code (576 atoms): 38 s on one H200.", "r²SCAN relaxation of the host alone in the perfect supercell, with a search for lower electronic states, in our DFT code (576 atoms): 245 s on 16 vCPUs (AMD EPYC).", "r²SCAN relaxation of the defect in the perfect supercell, with a search for lower electronic states, in our DFT code, 5 runs (576 atoms): 19 to 60 s each on one H100.", "HSE06 single point of the defect in the perfect supercell, with a search for lower electronic states, in our DFT code, 3 runs (576 atoms): 29 to 105 s each on one H100.", "HSE06 single point of the host alone in the perfect supercell, with a search for lower electronic states, in our DFT code (576 atoms): 29 s on one H200.", "dielectric-dependent r²SCAN hybrid single point of the defect in the perfect supercell, with a search for lower electronic states, in our DFT code (576 atoms): 38 s on one H100.", "dielectric-dependent r²SCAN hybrid single point of the host alone in the perfect supercell, with a search for lower electronic states, in our DFT code (576 atoms): 36 s on one H200."]}